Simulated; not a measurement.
{"formula": "BiZr3F15", "space_group": "P-1", "property": "refractive index and optical absorption", "method": {"name": "r²SCAN with spin–orbit coupling, by independent particles, with the shift that would give HSE06's gap without the coupling, and without excitons, local fields or phonons", "program": "dft", "known_error": "In our tests it missed 15 measured gaps of compounds of Tl, Pb or Bi by 0.4 eV on average, mostly too low, and eight refractive indices were 4% too high."}, "notes": ["Each transition is smeared by 0.1 eV, which limits how well an onset is placed.", "The remaining notes are on the crystal's structure and ground state.", "Without spin–orbit coupling, the gap in r²SCAN of a compound of Pb, Bi or Po can be far wider than the real one, as it is in PbTe and Bi₂Te₃.", "With spin–orbit coupling a gap in r²SCAN is usually too narrow, so it needn't be nearer the real one than the gap without."], "caution": "The crystal's structure or ground state is in some doubt; see the notes after the results.", "values": {"refractive_index_at_long_wavelengths": 1.62, "electronic_permittivity": 2.64, "refractive_index_at_589_nm": 1.64, "refractive_index_at_589_nm_by_polarisation": {"at 40° from c": 1.63, "at 20° from a": 1.64, "at 58° from b": 1.65}, "birefringence_at_long_wavelengths": 0.022, "birefringence_at_589_nm": 0.023, "abbe_number": 53, "onset_of_direct_absorption_at_1_per_μm_eV": 6.61, "onset_above_band_gap_eV": 0.05, "onset_of_direct_absorption_at_10_per_μm_eV": 6.61, "direct_absorption_at_589_nm_per_μm": 0, "efficiency_of_an_ideal_solar_cell_0.5_μm_thick_by_direct_absorption_percent": 0.0}, "structure": {"cell": {"a": 8.157, "b": 8.174, "c": 16.361, "alpha": 100.04, "beta": 99.96, "gamma": 99.88}, "sites": [["Bi", "2i", 0.1772, 0.3238, 0.3739], ["Bi", "2i", 0.3166, 0.7506, 0.0876], ["Zr", "2i", 0.1799, 0.3233, 0.8717], ["Zr", "2i", 0.2427, 0.2503, 0.1208], ["Zr", "2i", 0.2458, 0.8258, 0.3405], ["Zr", "2i", 0.2546, 0.2523, 0.6258], ["Zr", "2i", 0.257, 0.8219, 0.8366], ["Zr", "2i", 0.3264, 0.7561, 0.5876], ["F", "2i", 0.0019, 0.7785, 0.3881], ["F", "2i", 0.0127, 0.7712, 0.8886], ["F", "2i", 0.0289, 0.746, 0.2311], ["F", "2i", 0.0281, 0.6779, 0.0752], ["F", "2i", 0.054, 0.7616, 0.7387], ["F", "2i", 0.07, 0.6943, 0.5725], ["F", "2i", 0.143, 0.0319, 0.3361], ["F", "2i", 0.1592, 0.056, 0.8446], ["F", "2i", 0.1807, 0.5699, 0.3214], ["F", "2i", 0.1944, 0.5536, 0.8226], ["F", "2i", 0.2002, 0.9984, 0.1058], ["F", "2i", 0.2282, 0.2117, 0.5001], ["F", "2i", 0.2333, 0.229, 0.9951], ["F", "2i", 0.236, 0.9972, 0.6167], ["F", "2i", 0.2492, 0.5307, 0.9724], ["F", "2i", 0.2582, 0.5528, 0.4866], ["F", "2i", 0.2686, 0.5017, 0.6368], ["F", "2i", 0.278, 0.274, 0.7527], ["F", "2i", 0.2653, 0.5028, 0.1416], ["F", "2i", 0.2793, 0.2699, 0.2466], ["F", "2i", 0.3094, 0.8527, 0.4737], ["F", "2i", 0.3205, 0.8626, 0.9646], ["F", "2i", 0.3438, 0.83, 0.2365], ["F", "2i", 0.3519, 0.8046, 0.7191], ["F", "2i", 0.4367, 0.3542, 0.9034], ["F", "2i", 0.4562, 0.0207, 0.8596], ["F", "2i", 0.459, 0.0395, 0.3829], ["F", "2i", 0.4666, 0.3522, 0.4064], ["F", "2i", 0.4911, 0.7256, 0.3647], ["F", "2i", 0.4988, 0.7245, 0.8617]], "relaxed_in": "r²SCAN", "starting_structure": "a calculated one from the Materials Project"}, "ground_state": {"method": "r²SCAN", "program": "dft", "energy_above_hull_meV_per_atom": 13, "magnetic_order": "none"}, "notes_on_the_results": {"notes": ["Every transition is moved up by 1.16 eV, which without the coupling would make the least direct gap 7.00 eV, as in HSE06. The coupling narrows r²SCAN's least direct gap by 0.39 eV, to 5.45 eV, which the shift makes 6.61 eV. It narrows r²SCAN's band gap by 0.40 eV, and the same change turns the 6.96 eV in HSE06 into 6.56 eV.", "All polarisations reach 1 per μm together, at 6.61 eV.", "Up to 14 eV, the mean ε₂, smoothed by 0.1 eV, has peaks of 2.3 at 6.8 eV, 3.5 at 9.6 eV and 2.8 at 11.3 eV.", "Without the coupling, by the same functional and shift, absorption would reach 1 per μm at 7.02 eV, which is 0.06 eV above its band gap of 6.96 eV; the spread between polarisations would be 0.09 eV; the index at 589 nm would be 1.63; the Abbe number would be 58.2; a film's efficiency would be 0.0%.", "HSE06's own gap with the coupling is 6.39 eV, where this spectrum takes 6.56.", "The remaining notes are on the crystal's structure and ground state.", "The ground state's band edges weren't searched for again with spin–orbit coupling, so its gap with that may be too wide."]}, "run_times": {"this_property": ["r²SCAN single point (76 atoms, 12 k-points): 21 s on 16 vCPUs (Intel Xeon).", "HSE06 single point with band energies (76 atoms, 4 k-points, bands at 6 k-points): 1.7 min on 32 vCPUs (Intel Xeon).", "r²SCAN+SOC single point with band energies (76 atoms, 12 k-points, with a search for the band edges over many further k-points): 1.7 min on 16 vCPUs (AMD EPYC).", "r²SCAN+SOC single point with independent-particle optics (76 atoms, 9 k-points, 72-point k-mesh for the optics, 1,218 bands): 31 min on 16 vCPUs (AMD EPYC).", "r²SCAN single point with independent-particle optics, 2 runs (76 atoms, 609 bands): 3.1 min (9 k-points, 72-point k-mesh for the optics) and 3.3 min (24 k-points, 12-point k-mesh for the optics, k·p interpolation between the k-points) on 16 vCPUs (AMD EPYC).", "Together these used 11 vCPU-hours."]}}